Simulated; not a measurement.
{"formula": "Mg3GeTe4", "space_group": "I-42m", "property": "electronic permittivity and Born charges", "method": {"name": "HSE06 perturbation theory, with the ions held, on the structure from r²SCAN+rVV10", "program": "dft", "known_error": "In our tests of HSE06 on 19 crystals without moments, the electronic permittivity was typically 2% from the measured one, and at worst 35% too low."}, "notes": ["The indices and the reflectance, at normal incidence, hold well below the gap and above the vibrations, and the polarisability is by Clausius and Mossotti's relation. A single permittivity is a mean over directions, and the single index and the reflectance follow from the mean electronic permittivity. The principal indices are listed lowest first, and the birefringence is their spread.", "Tensors have x along a and y in the plane of a and b, and a Born tensor is that of the atom at its site's listed position, with a row for each direction of the field. An element's sites are numbered in the structure's order.", "The structure's stability wasn't tested in HSE06.", "The values leave out spin–orbit coupling.", "The remaining notes are on the crystal's structure and ground state.", "The gap in r²SCAN+rVV10 is typically 20 to 30% too narrow, by our tests."], "caution": "Some of these results are doubtful; see the notes after them.", "structure": {"cell": {"a": 6.502, "c": 13.019}, "sites": [["Mg", "2a", 0, 0, 0], ["Mg", "4d", 0, 0.5, 0.25], ["Ge", "2b", 0, 0, 0.5], ["Te", "8i", 0.2424, 0.2424, 0.1282]], "relaxed_in": "r²SCAN+rVV10", "starting_structure": "a calculated one from the Alexandria database"}, "values": {"electronic_permittivity": 6.44, "refractive_index": 2.54, "principal_refractive_indices": [2.507, 2.553, 2.553], "birefringence": 0.046, "reflectance_below_the_gap": 0.189, "electronic_polarisability_Å3_per_formula_unit": 42.3, "electronic_permittivity_tensor": [[6.52, 0, 0], [0, 6.52, 0], [0, 0, 6.28]], "born_charges_e": [{"site": "Mg1", "mean": 1.93, "tensor": [[2.22, 0, 0], [0, 2.22, 0], [0, 0, 1.35]]}, {"site": "Mg2", "mean": 1.98, "tensor": [[1.8, -0.42, 0], [0.42, 1.8, 0], [0, 0, 2.32]]}, {"site": "Ge", "mean": 2.09, "tensor": [[2.12, 0, 0], [0, 2.12, 0], [0, 0, 2.05]]}, {"site": "Te", "mean": -1.99, "tensor": [[-1.99, -0.45, 0.45], [-0.45, -1.99, 0.45], [0.3, 0.3, -2.01]]}]}, "ground_state": {"method": "r²SCAN+rVV10", "program": "dft", "energy_above_hull_meV_per_atom": 115, "magnetic_order": "none"}, "notes_on_the_results": {"notes": ["Those differ slightly, which adds to the error of any difference between the runs, and can by itself fail a check.", "The field's first k-mesh was too coarse, so HSE06's response is from a finer one.", "Where the gap without exact exchange is narrow or closed, as it is here, HSE06's electronic permittivity can be far off."]}, "run_times": {"this_property": ["HSE06 single point (8 atoms, 16 k-points): 7 s on 16 vCPUs (AMD EPYC).", "HSE06 DFPT permittivity and Born charges with their ground state (8 atoms, 16 k-points): 8.9 min on 16 vCPUs (Intel Xeon).", "r²SCAN DFPT permittivity and Born charges with their ground state (8 atoms, 16 k-points): 86 s on 4 vCPUs (Intel Xeon).", "r²SCAN DFPT permittivity and Born charges with their ground state (8 atoms, 75 k-points, further k-points of its own for the field's response): 26 s on 16 vCPUs (Intel Xeon).", "HSE06 DFPT permittivity and Born charges with their ground state (8 atoms, 75 k-points, further k-points of its own for the field's response): 2.9 min on 32 vCPUs (Intel Xeon).", "Together these used 4.2 vCPU-hours."]}}